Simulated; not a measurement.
{"material": "amorphous Al₆₈Mg₃₂ oxynitride with 17% N", "family": "amorphous high-κ oxides", "design": {"base": "Al", "second": "Mg", "second_percent": 32, "third": null, "third_percent": 0, "fourth": null, "fourth_percent": 0, "nitrogen": 17}, "nominal_atomic_percent": {"Al": 30.42, "Mg": 14.32, "N": 9.39, "O": 45.86}, "method": "One cell of this glass, which learned potentials quenched from the melt and DFT then relaxed. One cell's values scatter about the glass's. Springs kept the hot anions from pairing. So fast a quench leaves more disorder than a real glass has, and the composition may really crystallise or unmix. VASP then calculated the cells in r²SCAN+rVV10 at one k-point, without spin. A cell counts as relaxed if no force is over 0.15 eV/Å. A learned potential proposes how the ions follow a strain or a field, and directions in which it slides are pinned. That can leave one cell's modulus a fifth too high. The moduli are Voigt's averages, an upper bound. Neighbours are counted within 1.32 times the cation's usual distance to its three nearest anions, and their means are over the cations. The mean bond length averages each kind of bond's median. The formation energy is from the elements' crystals and molecules, whose runs had their own cutoff and k-meshes, with no correction. The electrons' responses are plain r²SCAN's. The spectrum is of independent electrons on a finer mesh, with the empty bands raised by HSE06's shift. Tauc's line is fitted where α is 30,000 to 200,000 per cm, and no gap is given where it ends well below the cells' lowest transitions. The index is at 633 nm, from ε∞ in a finite field, with that spectrum's dispersion.", "check_against_measurements": {"summary": "Against measurements on dense films and bulk glasses of oxides and oxynitrides, this method's mean error, and its root-mean-square error in a change, were: density 1% low and 5% (45 cases); Young's modulus 18% low and 21% (29 cases); index 1% high and 3% (34 cases); dielectric constant κ 3% low and 37% (76 cases); Tauc gap 13% low and 23% (31 cases, and 1 with no value). Over amorphous materials of all sorts, they were 1% high and 2% for 50 bond lengths, and 1% high and 13% for 53 coordination numbers. No formation energy or thermal conductivity was compared.", "properties": {"density": {"bar": "met", "least_change_taken_as_resolved": "12%"}, "Young's modulus": {"bar": "missed, with an error in a change of 21% (23% among films), against a bar of 11% and 64% for predicting no change", "least_change_taken_as_resolved": "26%"}, "refractive index": {"bar": "missed, with an error in a change of 4.1% among films, against a bar of 3.5% and 19% for predicting no change", "least_change_taken_as_resolved": "7%"}, "dielectric constant κ": {"bar": "missed, with an error in a change of 37% (45% among films), against a bar of 15% and 90% for predicting no change", "least_change_taken_as_resolved": "57%"}, "Tauc gap": {"bar": "missed, with an error in a change of 23%, against a bar of 9% and 39% for predicting no change", "least_change_taken_as_resolved": "26%"}, "mean bond length": {"bar": "missed, with an error in a change of 2.7% among films, against a bar of 2% and 22% for predicting no change", "least_change_taken_as_resolved": "4%"}, "mean coordination number": {"bar": "missed, with an error in a change of 13% (15% among films), against a bar of 10% and 69% for predicting no change", "least_change_taken_as_resolved": "17%"}}}, "atoms_in_the_cell": {"Al": 29, "Mg": 14, "N": 9, "O": 44}, "density_g_per_cm3": 3.118, "youngs_modulus_gpa": 149.321, "mean_coordination": 4.419, "mean_bond_length_angstrom": 1.893, "formation_energy_ev_per_atom": -2.781, "bulk_modulus_gpa": 96.062, "shear_modulus_gpa": 60.165, "failures": [], "structure_from_the_learned_potential": {"cubic_cell_side_angstrom": 10.147, "positions_angstrom": {"Al": [[9.98, 5.518, 0.274], [1.127, 0.954, 2.403], [4.338, 7.539, 5.736], [6.618, 8.727, 7.546], [5.154, 7.473, 2.633], [1.37, 3.453, 4.766], [8.085, 1.302, 9.238], [2.394, 2.18, 7.405], [1.906, 9.643, 5.215], [1.348, 3.059, 0.038], [0.171, 8.283, 0.727], [6.949, 1.461, 6.819], [5.129, 4.429, 0.609], [0.962, 0.085, 9.263], [3.713, 9.698, 7.803], [10.125, 5.286, 3.261], [1.936, 7.537, 7.422], [3.28, 3.104, 2.56], [9.925, 1.292, 6.718], [9.079, 7.47, 8.243], [6.189, 9.634, 4.495], [5.205, 4.194, 4.979], [9.021, 0.337, 4.592], [8.809, 2.206, 1.936], [3.787, 1.688, 10.004], [3.202, 5.084, 6.716], [8.267, 3.471, 5.069], [8.194, 7.492, 3.1], [7.237, 5.748, 6.455]], "Mg": [[3.894, 9.875, 2.567], [5.976, 1.988, 2.225], [7.747, 4.464, 8.806], [2.592, 6.353, 4.307], [9.639, 7.79, 5.699], [4.411, 1.585, 5.214], [7.273, 6.819, 0.485], [7.151, 4.672, 2.455], [5.403, 3.437, 7.935], [8.106, 9.808, 1.937], [4.89, 6.667, 8.764], [6.036, 9.648, 10.124], [0.314, 4.6, 7.189], [2.691, 5.957, 1.4]], "N": [[8.727, 8.037, 1.504], [2.127, 1.679, 9.177], [0.14, 9.815, 5.72], [8.386, 1.682, 5.691], [7.833, 7.53, 6.79], [2.539, 7.999, 5.701], [7.56, 1.229, 0.852], [0.984, 2.594, 6.402], [4.413, 5.742, 5.508]], "O": [[6.712, 6.608, 2.621], [3.784, 1.486, 1.631], [7.836, 9.198, 3.946], [1.037, 6.746, 0.633], [1.74, 2.421, 3.307], [9.807, 3.928, 4.325], [3.535, 3.499, 7.358], [9.41, 6.717, 4.077], [6.425, 7.946, 9.232], [2.158, 9.063, 8.367], [9.727, 1.105, 8.508], [3.79, 3.243, 4.368], [5.079, 3.817, 2.293], [7.671, 2.885, 3.111], [0.38, 4.253, 9.304], [6.14, 5.281, 7.808], [5.514, 8.973, 1.752], [0.318, 6.866, 7.294], [1.073, 9.846, 0.942], [5.286, 8.173, 4.377], [2.626, 3.854, 1.008], [4.872, 3.026, 9.741], [1.729, 5.002, 5.752], [7.214, 0.107, 8.275], [6.933, 4.771, 4.824], [3.146, 0.663, 6.465], [2.173, 10.046, 3.52], [9.517, 0.798, 2.962], [5.763, 2.71, 6.096], [1.684, 5.195, 3.103], [8.718, 6.164, 9.357], [8.548, 4.547, 6.727], [9.869, 8.749, 9.192], [5.339, 0.765, 3.689], [6.133, 10.119, 6.154], [4.472, 6.034, 0.432], [4.801, 8.317, 7.308], [6.868, 4.758, 0.459], [9.216, 4.985, 1.791], [3.027, 6.279, 7.996], [4.532, 0.301, 9.155], [7.295, 2.586, 8.283], [0.255, 2.248, 1.171], [3.461, 7.229, 2.731]]}}, "structure_relaxed_by_dft": {"cubic_cell_side_angstrom": 10.132, "positions_angstrom": {"Al": [[9.959, 5.509, 0.273], [1.113, 0.946, 2.4], [4.332, 7.528, 5.723], [6.607, 8.711, 7.541], [5.151, 7.472, 2.633], [1.368, 3.441, 4.759], [8.074, 1.299, 9.231], [2.393, 2.178, 7.394], [1.901, 9.625, 5.211], [1.334, 3.054, 0.033], [0.166, 8.275, 0.729], [6.942, 1.46, 6.813], [5.13, 4.426, 0.607], [0.965, 0.082, 9.252], [3.719, 9.681, 7.793], [10.114, 5.272, 3.253], [1.932, 7.525, 7.42], [3.264, 3.102, 2.558], [9.909, 1.286, 6.713], [9.063, 7.461, 8.229], [6.18, 9.627, 4.501], [5.197, 4.188, 4.955], [9.011, 0.325, 4.59], [8.792, 2.196, 1.939], [3.786, 1.688, 9.99], [3.202, 5.073, 6.702], [8.25, 3.455, 5.054], [8.179, 7.477, 3.093], [7.228, 5.742, 6.44]], "Mg": [[3.884, 9.858, 2.559], [5.959, 1.986, 2.221], [7.748, 4.46, 8.786], [2.576, 6.356, 4.297], [9.633, 7.767, 5.689], [4.407, 1.58, 5.208], [7.263, 6.802, 0.485], [7.139, 4.662, 2.454], [5.405, 3.438, 7.924], [8.059, 9.797, 1.949], [4.882, 6.655, 8.751], [6.044, 9.643, 10.104], [0.31, 4.605, 7.168], [2.688, 5.954, 1.388]], "N": [[8.702, 8.033, 1.497], [2.127, 1.676, 9.164], [0.139, 9.79, 5.723], [8.376, 1.67, 5.681], [7.822, 7.52, 6.774], [2.536, 7.987, 5.699], [7.54, 1.237, 0.858], [0.982, 2.585, 6.391], [4.412, 5.735, 5.493]], "O": [[6.696, 6.594, 2.627], [3.791, 1.488, 1.629], [7.818, 9.181, 3.946], [1.032, 6.736, 0.628], [1.727, 2.415, 3.296], [9.792, 3.922, 4.321], [3.541, 3.487, 7.336], [9.4, 6.706, 4.066], [6.411, 7.932, 9.224], [2.161, 9.055, 8.355], [9.715, 1.103, 8.505], [3.788, 3.231, 4.352], [5.076, 3.821, 2.294], [7.658, 2.878, 3.119], [0.364, 4.242, 9.28], [6.135, 5.276, 7.8], [5.524, 8.974, 1.751], [0.318, 6.847, 7.282], [1.075, 9.837, 0.947], [5.273, 8.173, 4.37], [2.613, 3.847, 1.003], [4.868, 3.027, 9.725], [1.731, 4.992, 5.738], [7.211, 0.1, 8.267], [6.925, 4.761, 4.81], [3.142, 0.663, 6.462], [2.168, 10.029, 3.517], [9.495, 0.793, 2.963], [5.764, 2.714, 6.076], [1.69, 5.185, 3.09], [8.703, 6.158, 9.343], [8.533, 4.535, 6.717], [9.863, 8.735, 9.175], [5.335, 0.766, 3.685], [6.098, 10.119, 6.158], [4.471, 6.027, 0.432], [4.796, 8.299, 7.296], [6.868, 4.745, 0.458], [9.197, 4.97, 1.789], [3.026, 6.265, 7.982], [4.535, 0.306, 9.141], [7.281, 2.581, 8.27], [0.243, 2.243, 1.164], [3.455, 7.229, 2.719]]}}, "run_times": ["melt and quench on the learned potential PET-MAD-S 1.6 (with VASP's single points, to correct its pressure), 6 runs (96 to 101 atoms): 5,294 to 5,699 s each on 4 vCPUs (AMD EPYC).", "r²SCAN+rVV10 relaxation in VASP, 6 runs (96 to 101 atoms): 172 to 317 s each on 16 vCPUs (AMD EPYC, Intel Xeon).", "r²SCAN response to a field in VASP, 4 runs (96 to 101 atoms): 393 to 835 s each on 16 vCPUs (AMD EPYC, Intel Xeon).", "r²SCAN+rVV10 force constants in VASP, 4 runs (96 to 101 atoms): 337 to 1,218 s each on 16 vCPUs (AMD EPYC, Intel Xeon).", "r²SCAN+rVV10 elastic constants in VASP, 6 runs (96 to 101 atoms): 493 to 762 s each on 16 vCPUs (AMD EPYC, Intel Xeon).", "HSE06 levels in VASP, 4 runs (96 to 101 atoms): 76 to 155 s each on 16 vCPUs (AMD EPYC, Intel Xeon).", "r²SCAN optical spectrum in VASP, 4 runs (96 to 101 atoms): 322 to 430 s each on 16 vCPUs (AMD EPYC)."]}